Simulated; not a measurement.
{"step": "Rh(CH2CHCH2)* + H* → Rh* + CH3CHCH2*", "face": "RhAl(110)", "about": "Part of a network of reactions for the thermal atomic layer deposition of RhAl on itself. The slab was cut from the crystal at rev-vdW-DF2's lattice (a = 2.990 Å), and is 6.4 Å thick, with its lowest 50% of atoms held and Al and Rh outermost. In rev-vdW-DF2 it had the lowest surface energy of 8 endings of 5 low-index faces that aren't polar, each in its smallest cell, at chemical potentials midway between those of the film's equilibria with its two neighbouring solids. In rev-vdW-DF2's tests of this slab with Cl, CO and an adatom, a finer k-mesh than the energies' moved an energy of adsorption by up to 0.04 eV (2.3%), a wider cell (where the site was the same) by 0.009 eV (0.5%), and more held layers by 0.06 eV (3.7%), where the percentages are of those energies' mean size.", "method": "Plane-wave PAW DFT in our DFT code. rev-vdW-DF2 made the structures and vibrations, from starts that learned potentials proposed, and r²SCAN+rVV10, optB88-vdW and RPBE are single points on those structures. optB88-vdW is close kin to rev-vdW-DF2, so their agreement shows little, and RPBE has no dispersion, so it binds large fragments too weakly. A star marks what is adsorbed. Each fragment is alone in its cell on a clean face, where a film that grows is crowded and rough. Energies are electronic, with no zero-point energy unless they say so. The slab is Al32Rh32, with its lowest 32 atoms held, in a cell of 1.01 nm² by 25 Å, with a dipole correction. Its k-mesh is 2×2 shifted for structures and 3×3 for energies, which are extrapolated from a Gaussian smearing of 0.2 eV. Each energy had a search for lower electronic states. rev-vdW-DF2's also tested for a magnet, and the other methods have spin only where it found one. Wavenumbers are with the slab held still, so by the reduced mass the stretch of a bond to one of its atoms is too low, by up to about half where that atom is much the lighter. Reactants and products are each at their lowest found, and apart, from runs that aren't among those timed here. Atoms count as bonded within 1.22 times the sum of their covalent radii plus 0.1 Å, and hollows of different stacking aren't told apart.", "search": "The learned potential PET-MAD began 32 scans, and refined the lowest, which it also tried at 24 other places. Another learned potential climbed from 32 copies of the lowest tops. DFT tried 3 of the lowest paths, and a lower one may exist. Moves between sites and conformers are taken to be faster than the step. One calculator jumped between all these structures, which is the likely cause of any warning on its trajectory's energy.", "known_errors": ["Against 15 barriers of small molecules on Ru, Rh, Ir and NiAl, derived from measurements (three are those of functionals that match molecular beams, one of them RPBE), the mean absolute error was 0.41 eV (46% of the mean size) in rev-vdW-DF2, 0.50 (55%) in r²SCAN+rVV10, 0.35 (39%) in optB88-vdW and 0.16 (18%) in RPBE. On average rev-vdW-DF2 put the 7 from the gas 0.56 eV (77%) too low, the 5 splittings on the surface 0.29 eV (31%) too low and the 3 recombinations 0.28 eV (22%) too high. In rev-vdW-DF2, 29 differences between them of over 0.2 eV (0.87 on average) were 58% off, and 86% had the right sign. So rev-vdW-DF2 missed our pass mark (0.2 eV and 25%, with differences under 50% off and 85% right in sign). RPBE met it. Trends between faces are barely tested. No measured case had a halogen, a precursor or a large ligand, or was on Mo or a silicide.", "In all 26 whole reactions that were checked against tabulated enthalpies (of metal halides, carbonyls and RuO₄), all four methods put the way from the gaseous precursor to the film too far uphill, by a mean 1.6 to 1.9 eV a molecule (47% to 57% of the mean size). Their spread doesn't show this error, and how it's shared among the steps is unknown.", "A random 162 steps were searched again on PET-MAD alone, about three times as hard and from another seed. In rev-vdW-DF2 its top was over 0.1 eV lower (about 14% of a typical barrier) in 24, and that much higher in 11. Only 10 of the lower ones were converged saddles that lead to the products, and those were at most 0.5 eV lower.", "As a test of the program alone, VASP made r²SCAN+rVV10 single points on the same structures for 1099 steps of smaller fragments without spin. Its barriers differed from our DFT code's by a mean 0.004 eV (0.6% of their mean size), and by at most 0.03."], "outcome": "The top is a saddle that was converged on DFT's forces, with a negative curvature along its mode. DFT relaxations from its two sides gave the structures before and after it. Those could stop at 0.05 eV/Å, so either may be a shelf and no true minimum. It's the highest point of a path of several stages, not all of which DFT followed.", "top_above_the_reactants_eV": {"rev-vdW-DF2": 0.71, "r²SCAN+rVV10": 0.78, "optB88-vdW": 0.67, "RPBE": 0.88, "range": "0.21 eV, 28% of their mean size (0.11 eV without RPBE)"}, "reaction_energy_eV": {"rev-vdW-DF2": 0.4, "r²SCAN+rVV10": 0.5, "optB88-vdW": 0.34, "RPBE": 0.42, "range": "0.16 eV, 39% of their mean size (0.16 eV without RPBE)", "signs": "agree"}, "rates": {"about": "By transition-state theory, at kT/h over the highest in free energy of the top and the two sides, with no tunnelling, diffusion or count of equivalent paths. Where two fragments meet, a constant is per site, and is to be multiplied by both coverages. The adsorbate's atoms vibrate harmonically on a rigid slab, with imaginary modes and those under 50 cm⁻¹ raised to that, which understates the entropy of what is loosely bound.", "°C": [200, 300, 400], "forward": {"rev-vdW-DF2_zero_point_change_to_the_top_eV": 0.08, "rev-vdW-DF2_prefactor_over_the_top_at_300_°C_per_s": "5.7e+12", "log10_rate_constant_per_s": {"rev-vdW-DF2": [4.2, 5.7, 6.8], "r²SCAN+rVV10": [3.5, 5.2, 6.3], "optB88-vdW": [4.8, 6.2, 7.2], "RPBE": [2.5, 4.3, 5.6], "range": [2.3, 1.9, 1.6], "range_without_RPBE": [1.3, 1.0, 0.9]}}, "backward": {"rev-vdW-DF2_zero_point_change_to_the_top_eV": -0.06, "rev-vdW-DF2_prefactor_over_the_top_at_300_°C_per_s": "2.2e+12", "log10_rate_constant_per_s": {"rev-vdW-DF2": [9.6, 10.1, 10.4], "r²SCAN+rVV10": [9.9, 10.3, 10.6], "optB88-vdW": [9.4, 9.9, 10.3], "RPBE": [8.1, 8.8, 9.4], "range": [1.8, 1.5, 1.2], "range_without_RPBE": [0.5, 0.4, 0.3]}}}, "in_rev-vdW-DF2": {"apart": {"Rh(CH2CHCH2)*": "Rh to 2 Al and 1 Rh", "H*": "H to 1 Al and 2 Rh", "Rh*": "Rh to 2 Al and 2 Rh", "CH3CHCH2*": "C to 1 Rh (×2)"}, "along_the_path": {"before": {"eV_against_the_top_on_the_structures_mesh": -0.24, "parting_Rh1–C5_Å": 2.07, "forming_C2–H10_Å": 1.13, "bonded": "Rh to 2 Al and 2 Rh; C to 1 Rh"}, "top": {"eV_against_the_top_on_the_structures_mesh": 0.0, "parting_Rh1–C5_Å": 2.45, "forming_C2–H10_Å": 1.11, "bonded": "Rh to 2 Al and 2 Rh; C to 1 Rh"}, "after": {"eV_against_the_top_on_the_structures_mesh": -0.22, "parting_Rh1–C5_Å": 3.44, "forming_C2–H10_Å": 1.1, "bonded": "Rh to 2 Al and 2 Rh; C to 1 Rh (×2)"}}, "at_the_top": {"bonds_to_the_slab_Å": {"Rh1–Al(s)": [2.28, 2.4], "Rh1–Rh(s)": [2.72, 2.89], "C7–Rh(s)": [2.23]}, "own_bonds_Å": {"Rh1–C5": 2.45, "C2–C5": 1.51, "C5–C7": 1.41}, "bader_charge_e": -1.01, "bader_charges_e": {"Rh1": -0.91, "C2": 0.02, "C5": -0.12, "C7": -0.11}, "work_function_eV": {"clean": 5.05, "with_it": 4.27}, "d_band_centre_of_the_bonded_atoms_when_clean_eV": -1.61, "largest_move_of_a_slab_atom_Å": 0.23, "wavenumbers_cm-1": "103i 74 87 99 132 150 186 219 256 360 413 717 842 869 932 939 995 1119 1243 1330 1353 1403 1407 1451 2610 2860 2937 2982 2994 3075", "structure_Å": "Rh1 0.00 0.00 1.62; C2 1.49 1.98 3.07; H3 1.53 1.83 4.16; H4 1.98 2.94 2.83; C5 2.18 0.83 2.38; H6 1.77 -0.21 2.57; C7 3.58 0.83 2.22; H8 4.11 1.73 2.57; H9 4.12 -0.10 2.37; H10 0.42 2.11 2.79; Al(s) -1.15 -1.39 0.04; Al(s) 0.62 1.25 -0.19; Rh(s) -2.00 1.11 -0.15; Rh(s) 1.51 -1.38 -0.18; Rh(s) 3.17 1.09 0.04"}}, "run_times": ["a search for a fragment's poses with the learned potential PET-MAD (73 atoms): 451 s on 16 vCPUs (AMD EPYC).", "a search for a step's saddles with the learned potential PET-MAD (74 atoms): 1,233 s on 16 vCPUs (AMD EPYC).", "rev-vdW-DF2 search for a saddle and its ends in our DFT code, with the learned potential PET-MAD choosing the steps (74 atoms): 1,024 s on 16 vCPUs (Intel Xeon).", "rev-vdW-DF2 relaxation of a slab in our DFT code (64 atoms): 21 s on 16 vCPUs (AMD EPYC).", "rev-vdW-DF2 single point on a slab in our DFT code, with a search for lower electronic states, 3 runs (64 to 74 atoms): 12 to 176 s each on 16 vCPUs (AMD EPYC).", "r²SCAN+rVV10 single point on a slab in our DFT code, with a search for lower electronic states, 2 runs (64 to 74 atoms): 72 to 88 s each on 16 vCPUs (AMD EPYC).", "optB88-vdW single point on a slab in our DFT code, with a search for lower electronic states, 2 runs (64 to 74 atoms): 21 to 114 s each on 16 vCPUs (AMD EPYC, Intel Xeon).", "RPBE single point on a slab in our DFT code, with a search for lower electronic states, 2 runs (64 to 74 atoms): 18 to 135 s each on 16 vCPUs (AMD EPYC, Intel Xeon).", "searches for saddles and their ends with a learned potential, and not DFT (74 atoms): 16 s on one shared H100.", "rev-vdW-DF2 force constants of an adsorbate by finite differences in our DFT code, 2 runs (74 atoms): 308 to 652 s each on 16 vCPUs (AMD EPYC, Intel Xeon)."]}